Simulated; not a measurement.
{"formula": "PdAgAu4", "space_group": "C2/m", "property": "orbital make-up of the electronic states", "method": {"name": "r²SCAN, with Löwdin's projections of the states", "program": "our DFT code", "known_error": "In our tests on 61 crystals, our DFT code and VASP agreed within 0.05 eV on a centre and 1 point on a share nine times in ten, but another choice of orbitals often changes a share by 10 to 60% of itself, and typically moves a centre by 0.1 eV, or by 0.3 for an early metal's d and 0.7 for a metal's p."}, "notes": ["Our DFT code projects the states on free atoms' orbitals, made orthogonal by Löwdin's method, and our own script averages over energy, so counts and shares are approximate.", "A shell's centre is the mean energy of the middle 80% of its filled states, over all its element's atoms, and its marks are the means around their 10% and 90% points. Its count includes its share of the bonds, so a formally empty shell has one too.", "Energies are from the Fermi level, and states are counted down to −12 eV. A shell may have gaps between its marks, so its centre is a mean and needn't be a level. Weight in a distant band can pull a mark far out, and the centre too.", "Densities of states are of both spins, and are converged to about 5%, except beside narrow peaks and in dips. Those at the Fermi level are averaged over about 0.1 eV, so beside a steep edge they take in its tail.", "These states are calculated without spin–orbit coupling, which would split Au 5d."], "caution": "Some of these results are doubtful; see the notes after them.", "values": {"filled_shells": {"Pd 4d": {"electrons_per_atom": 9.5, "centre_eV": -2.11, "lower_mark_eV": -4.9, "upper_mark_eV": -1.1}, "Ag 4d": {"electrons_per_atom": 9.9, "centre_eV": -4.44, "lower_mark_eV": -6.1, "upper_mark_eV": -2.6}, "Au 5d": {"electrons_per_atom": 9.8, "centre_eV": -4.2, "lower_mark_eV": -6.1, "upper_mark_eV": -2.2}}, "states_at_the_fermi_level_per_eV_per_atom": 0.26, "mean_states_per_eV_per_atom_in_ranges_from_the_fermi_level": {"−1.5 to 0 eV": 0.67, "−0.3 to 0 eV": 0.28, "0 to 0.3 eV": 0.26, "0 to 1.5 eV": 0.27}, "shares_at_the_fermi_level_percent": {"Au 5d": 20, "Pd 4d": 19, "Ag 4d": 3, "the rest": 59}, "states_at_the_fermi_level_per_eV_per_atom_of_its_element": {"Pd 4d": 0.29, "Ag 4d": 0.042, "Au 5d": 0.077}}, "structure": {"cell": {"a": 7.613, "b": 4.83, "c": 5.651, "beta": 98.1}, "sites": [["Pd", "2a", 0, 0, 0], ["Ag", "2c", 0, 0, 0.5], ["Au", "4i", 0.3325, 0, 0.3285], ["Au", "4i", 0.3329, 0, 0.8322]], "relaxed_in": "r²SCAN", "starting_structure": "a calculated one from the Alexandria database"}, "ground_state": {"method": "r²SCAN", "program": "our DFT code", "energy_above_hull_meV_per_atom": 25, "magnetic_order": "none"}, "notes_on_the_results": {"notes": ["Within 1.5 eV of the Fermi level the density of states, per eV and atom and averaged over about 0.1 eV, is highest (1.81) at the lower end of that range. Within 1.5 eV of the Fermi level it is lowest (0.26) at +0.15 eV.", "The rest of the states lies in shells that aren't named, such as most elements' outer s, or in no orbital, as between the atoms. At the Fermi level it is so large that the named shells are a poor description. Most metals' empty p shells aren't projected on, so their neighbours' counts and shares take in part of that weight."]}, "run_times": {"this_property": ["Our DFT code, r²SCAN single point with density of states (6 atoms, 567 k-points, 3,072-point k-mesh for the density of states): 29 s on 16 vCPUs (Intel Xeon)."]}}